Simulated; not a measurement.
{"formula": "La6TeBr8", "space_group": "R-3", "property": "optical response and colour of a metal", "method": {"name": "r²SCAN+rVV10", "program": "dft", "known_error": "In our tests on 21 metals, its reflectance near 633 nm missed the measured one by 4 percentage points in the median, but by 19 to 28 in copper, TiN and AuAl₂, and in an earlier test by 38 in VN."}, "notes": ["The spectrum is that of independent particles, without local fields or spin–orbit coupling. The free electrons' damping isn't calculated, but taken as 0.1 eV. The transitions between bands are smeared by 0.1 eV, and their lifetimes, which would smooth peaks and dips, are left out.", "A reflectance is a flat surface's at normal incidence, and the colour is that of its mirror reflection in daylight. They and ε are means over polarisations. The film is free-standing and has that mean ε, and the sunlight is AM1.5G. The sphere is far smaller than the wavelength, and a value for a range is a mean over photon energy. The dip is the lowest clear local minimum from 390 to 750 nm, and its place is only rough.", "Local fields would change ε most for light polarised perpendicular to its layers. r²SCAN+rVV10 misplaces the f levels of La, so the transitions from or to them are unreliable.", "The lowest plasmon is taken as the first energy at which ε₁ rises through zero with an ε₂ under 2, or under 5 if that zero is sharp. The strongest peak of energy loss can lie far higher."], "values": {"unscreened_plasma_energy_of_free_electrons_eV": 2.71, "least_unscreened_plasma_energy_over_polarisations_eV": 0.24, "polarisation_of_plasmon_and_onset": "across c", "lowest_plasmon_eV": 3.06, "interband_onset_eV": null, "width_of_clear_window_above_plasmon_eV": 0.0, "reflectance_percent": {"450 nm": 37, "550 nm": 37, "633 nm": 44, "650 nm": 42}, "permittivity_at_633_nm": {"ε1": -2.2, "ε2": 9.8}, "dip_in_reflectance": {"wavelength_nm": 530, "reflectance_percent": 35}, "interband_ε2": {"0.5 eV": 22, "0.75 eV": 7.3, "1 eV": 4.9, "1.25 eV": 7.3, "1.5 eV": 9.5, "2 eV": 8.8, "3 eV": 2.3, "5 eV": 1.9}, "plasmonic_quality_−ε1/ε2_at_633_nm": 0.22, "colour_CIELAB": {"L*": 69, "a*": 5, "b*": 4, "C*": 7}, "sunlight_absorbed_by_an_opaque_piece_percent": 52, "daylight_through_a_10_nm_film_percent": 55, "width_of_hyperbolic_range_eV": 0.94, "absorption_of_a_small_sphere_in_water_um2_per_um3": {"400 to 700 nm": 40, "700 to 1350 nm": 15}, "mean_interband_ε2_from_800_to_2500_nm": 8.3}, "structure": {"cell": {"a": 7.464, "c": 30.187}, "sites": [["La", "18f", -0.0031, 0.3452, 0.0575], ["Te", "3a", 0, 0, 0], ["Br", "6c", 0, 0, 0.3342], ["Br", "18f", 0.0027, 0.6781, 0.1175]], "relaxed_in": "r²SCAN+rVV10", "starting_structure": "a calculated one from the Alexandria database"}, "ground_state": {"method": "r²SCAN+rVV10", "program": "dft", "energy_above_hull_meV_per_atom": 69, "magnetic_order": "none"}, "notes_on_the_results": {"notes": ["The free electrons' plasma energy is 2.71 eV (3.3 across c and 0.2 along c). The plasmon is given for light polarised across c, where the crystal conducts best. With the transitions between bands, the lowest plasmon lies at 3.06 eV, where that polarisation's ε₁ rises through zero and ε₂, with the free electrons' part, is 1.4. By axis, the lowest plasmons are: 3.06 eV across c and 3.52 eV along c.", "Up to 8 eV, the mean ε₂ of the transitions between bands has local peaks of 11 at 1.8 eV, 4.4 at 5.3 eV and 6.6 at 7.7 eV. For light polarised across c, the ε₂ of the transitions between bands is already over 1 at 0.3 eV, the lowest energy that is looked at, so no onset is given. But it falls under 1 higher up. Counting only energies below 5 eV, it stays there longest from 3.28 eV, and that stretch ends at 4.89 eV. It is over 1 at the plasmon, so no clear window, in which it would stay under 1, opens there.", "At 633 nm, by axis, ε is −0.87 + 6.3i across c and −4.9 + 17i along c. Depending on the polarisation, it reflects 38% across c and 57% along c, a contrast of 20 points by the unrounded values.", "Between 0.5 and 5 eV, a small sphere of it in water absorbs with its most prominent peak at 2.72 eV, where its cross-section for each volume is 60 μm² per μm³ and ε is −1.4 + 2.6i. The sphere's plasmon needs ε₁ near −3.5 and a small ε₂.", "From 0.34 eV to 1.28 eV the crystal is hyperbolic: ε₁ is negative for one polarisation and positive for another, and in both larger in size than ε₂. The loss matters least at 0.68 eV, where ε is −37 + 16i across c and 15 + 0.63i along c. Its lower end is set by the negative ε₁, and just beyond it ε is −119 + 122i across c. Its upper end is set by the negative ε₁, and just beyond it ε is −5.4 + 5.4i across c."]}, "run_times": {"this_property": ["r²SCAN+rVV10 single point with independent-particle optics (15 atoms, 196 k-points, 272 bands, k·p interpolation between the k-points): 3.4 min on 16 vCPUs (Intel Xeon)."]}}